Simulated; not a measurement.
{"formula": "NiCrO(PO4)", "space_group": "C2/c", "property": "refractive index and optical absorption", "method": {"name": "r²SCAN+U by independent particles, moved to HSE06's gap, without excitons, local fields, phonons or spin–orbit coupling", "program": "dft", "known_error": "We have no test on magnets, and in our tests on 54 other crystals with direct gaps over 1.2 eV, it missed the refractive index measured below the gap by 3% on average."}, "notes": ["In a magnet one shift for all transitions is crude, and those within an ion's own shell, which colour many such crystals, are missing.", "The onsets share the error of HSE06's gap. In our tests on 44 magnetic insulators of 3d metals, HSE06 missed the measured gap, mostly an edge of absorption, by 0.7 eV on average, and was usually too wide.", "Coordinates of k are in the reciprocal axes of the conventional cell.", "The remaining notes are on the crystal's structure and ground state.", "In our tests on oxides, the gap in r²SCAN with a U missed measured ones by 0.5 eV on average, and was about as often too wide as too narrow.", "r²SCAN+U can choose the wrong magnetic order, or give one to a crystal that really has none."], "caution": "The crystal's structure or ground state is in some doubt; see the notes after the results.", "values": {"refractive_index_at_long_wavelengths": 1.87, "electronic_permittivity": 3.48, "refractive_index_at_589_nm": 1.9, "refractive_index_at_589_nm_by_polarisation": {"at 25° from c": 1.86, "along b": 1.88, "at 57° from a": 1.95}, "birefringence_at_long_wavelengths": 0.076, "birefringence_at_589_nm": 0.089, "abbe_number": 36, "onset_of_direct_absorption_at_1_per_μm_eV": 4.73, "onset_above_band_gap_eV": 0.76, "onset_of_direct_absorption_at_10_per_μm_eV": 5.14, "direct_absorption_at_589_nm_per_μm": 0, "efficiency_of_an_ideal_solar_cell_0.5_μm_thick_by_direct_absorption_percent": 0.0}, "structure": {"cell": {"a": 7.515, "b": 7.532, "c": 7.095, "beta": 121.72}, "sites": [["Ni", "4a", 0, 0, 0], ["Cr", "4c", 0.25, 0.25, 0], ["P", "4e", 0, 0.3778, 0.25], ["O", "4e", 0, 0.8623, 0.25], ["O", "8f", 0.0672, 0.2552, 0.1259], ["O", "8f", 0.1874, 0.4977, 0.4005]], "relaxed_in": "r²SCAN+U (U = 2.4 eV on Ni and 1 eV on Cr)", "starting_structure": "a calculated one from the Materials Project"}, "ground_state": {"method": "r²SCAN+U", "program": "dft", "energy_above_hull_meV_per_atom": 0, "magnetic_order": "ferrimagnetic"}, "notes_on_the_results": {"notes": ["Every transition is moved up by 1.53 eV, which makes the least direct gap 4.02 eV, as in HSE06. The band gap in HSE06 is 3.98 eV, and without a phonon or the flip of a spin nothing is absorbed between the two.", "The transition across r²SCAN+U's least direct gap, at the zone-boundary point k = (0, 1, 0), is forbidden or nearly so: its Kane energy 2|p|²/m is under 0.01 eV. The first transition at that point whose mean Kane energy is 1 eV or more lies 1.73 eV higher.", "Direct absorption that is under 1 per μm, but can still matter in a thick piece, begins at the least direct gap of 4.02 eV.", "Some polarisation reaches 1 per μm at 4.70 eV, and at 4.85 eV all of them do, a spread of 0.15 eV. The first polarisation lies nearly perpendicular to the ab plane and the last at 7° from a, 88° apart.", "Up to 11 eV, the mean ε₂, smoothed by 0.1 eV, has peaks of 1.9 at 5.4 eV, 3.2 at 7.4 eV and 3.1 at 8.3 eV.", "The remaining notes are on the crystal's structure and ground state.", "In rougher runs, whose k-points may differ, another magnetic order lies only 1.0 meV per Ni or Cr atom above the one that is given, and has a gap in r²SCAN+U that is about 0.5 eV wider."]}, "run_times": {"this_property": ["HSE06 single point with band energies (16 atoms, 45 k-points, bands at 5 k-points, spin-polarised): 47 s on 16 vCPUs (AMD EPYC).", "r²SCAN+U single point with independent-particle optics, 2 runs (16 atoms, 256 k-points, spin-polarised): 52 s (1 k-point for the optics, 42 empty bands) and 16 min (61 empty bands, k·p interpolation between the k-points) on 16 vCPUs (AMD EPYC).", "Together these used 4.6 vCPU-hours."]}}